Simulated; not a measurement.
{"formula": "Au2F5", "space_group": "C2/c", "property": "relaxed structure and formation energy", "method": {"name": "r²SCAN", "program": "our DFT code", "known_error": "On layered and molecular crystals in our tests, it missed measured formation enthalpies by 0.09 eV per atom on average, and without dispersion forces made volumes 4% too large. Its competing phases and elements may have used any of our builds. Put on one zero, their energies agreed within 0.13 meV per atom in nine of ten, but about one magnetic run in fifty ended in another state."}, "notes": ["The values with spin–orbit coupling rest on a further run, with no atom moved and the spins started along c. All the others leave it out. In our tests on six compounds, our DFT code and VASP differed by 0.01 eV per atom on average in the coupling's effect on the formation energy.", "The hull is built from a list of measured and predicted phases of these elements, in the same method. Most of those were relaxed by a learned potential and then loosely by DFT, which in a few left the potential's cell as it was.", "In our tests the cohesive energies of 22 transition metals missed by 0.4 eV per atom on average, and a compound carries its elements' errors in proportion.", "A label such as F1 counts that element's sites, in the structure's order.", "The formation energy is relative to fcc Au and F₂ molecules.", "Its gap is called direct or indirect in the zone of the magnetic cell, which is twice as large as the crystal's primitive cell and folds its bands.", "Its band edges weren't searched for again with spin–orbit coupling, so its gap with that may be too wide. Its two gaps alone don't show whether spin–orbit coupling has inverted the bands.", "r²SCAN can choose the wrong magnetic order, or give one to a crystal that really has none."], "caution": "Some of these results are doubtful; see the notes after them.", "values": {"formation_energy_eV_per_atom": -1.032, "energy_above_hull_meV_per_atom": 80, "cohesive_energy_eV_per_atom": 2.64, "band_gap_eV": 0.17, "gap_is_direct": false, "least_direct_gap_eV": 0.21, "density_g_per_cm3": 7.39, "volume_Å3_per_atom": 15.7, "magnetic_order": "antiferromagnetic", "kind_of_order_is_decided_in_this_method": true, "net_moment_μB_per_formula_unit": 0.0, "formation_energy_with_spin_orbit_eV_per_atom": -1.053, "band_gap_with_spin_orbit_eV": 0.23, "dimensions_of_bonding": 2, "is_polar": false, "nearest_neighbours_Å": {"Au–F": 1.94}, "neighbours": {"Au": "4 F (1 at 1.94, 2 at 2.03 and 1 at 2.07 Å) [AuF₄ square]", "F1": "2 Au at 2.03 Å (139° apart)", "F2": "1 Au at 1.94 Å", "F3": "2 Au at 2.03 and 2.07 Å (124° apart)"}, "shortest_distances_of_other_pairs_Å": {"Au–Au": 3.34}, "lowest_mixture_of_other_formulas": [{"formula": "Au3F8", "space_group": "P2_1/c", "share_of_atoms": 0.982, "formation_energy_eV_per_atom": -1.132, "structure_is_from": "the Materials Project"}, {"formula": "Au", "share_of_atoms": 0.018}], "energy_above_that_mixture_meV_per_atom": 80}, "structure": {"cell": {"a": 12.997, "b": 4.54, "c": 8.016, "beta": 111.67}, "sites": [["Au", "8f", 0.1539, 0.2287, 0.2928], ["F", "4e", 0, 0.3837, 0.25], ["F", "8f", 0.1258, 0.0952, 0.9288], ["F", "8f", 0.1878, 0.4217, 0.6637]], "relaxed_in": "r²SCAN", "before_relaxation": {"source": "a calculated one from the Alexandria database", "space_group": "C2/c", "cell": {"a": 13.195, "b": 5.537, "c": 6.626, "beta": 113.92}, "sites": [["Au", "8f", 0.151, 0.2189, 0.2792], ["F", "4e", 0, 0.3735, 0.25], ["F", "8f", 0.1108, 0.0753, 0.9007], ["F", "8f", 0.1952, 0.4661, 0.6756]]}}, "notes_on_the_results": {"notes": ["DFT reaches this structure both by itself and after a learned potential has taken the relaxation's first steps. No distortion of lower symmetry was looked for, except any that an order of spins or orbitals brings, so the crystal may be unstable against one.", "The crystal's relaxation moved far from the starting structure.", "Through its 4 F, Au shares corners with 3 Au (Au–F–Au 124 to 139°).", "The strongest bonds, judged by their lengths, form layers, and the shortest contact between those is F–F at 2.81 Å.", "Another structure of this formula, one built by analogy with a form of Ag₂F₅, in space group P-1, lies 59 meV per atom below the crystal. That structure has a formation energy of −1.091 eV per atom and 15.2 Å³ per atom, and is listed with 28 atoms in its primitive cell. On its own mesh of k-points, that structure's gap is 0.5 eV in r²SCAN (a full calculation may find another magnetic order, and a gap that differs by about 1 eV).", "In r²SCAN, a gap as narrow as this crystal's is often half the real one, or less."]}, "run_times": {"relaxation_and_ground_state": ["The learned potential PET-MAD, first guess at the structure, which DFT may not use (14 atoms): 13 s on 4 vCPUs (AMD EPYC).", "Our DFT code, r²SCAN single point, 3 runs (14 atoms): from 13 s (100 k-points, light settings) to 37 s (48 k-points, spin-polarised) on 4 vCPUs (Intel Xeon), summing to 71 s.", "Our DFT code, r²SCAN single point, 14 runs (spin-polarised, light settings): from 8 s to 32 s (both of those: 14 atoms, 100 k-points) on 16 vCPUs (Intel Xeon), summing to 3.6 min.", "Our DFT code, r²SCAN relaxation, 7 runs: from 9 s (14 atoms, 72 k-points, 4 steps) to 85 s (14 atoms, 200 k-points, spin-polarised, 7 steps) on 16 vCPUs, summing to 4.6 min.", "Our DFT code, r²SCAN single point with band energies, 4 runs (28 atoms, spin-polarised): from 23 s (24 k-points, bands at 15 k-points) to 2.3 min (240 k-points, bands at 111 k-points) on 16 vCPUs, summing to 4.7 min.", "Our DFT code, r²SCAN+SOC single point with band energies (28 atoms, 24 k-points, bands at 15 k-points): 88 s on 16 vCPUs (Intel Xeon).", "Together these used 3.9 vCPU-hours."]}}